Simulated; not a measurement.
{"material": "amorphous Al₅₂Hf₃₂Si₁₆ oxynitride with 10% N", "family": "amorphous high-κ oxides", "design": {"base": "Al", "second": "Hf", "second_percent": 32, "third": "Si", "third_percent": 16, "fourth": null, "fourth_percent": 0, "nitrogen": 10}, "nominal_atomic_percent": {"Al": 19.57, "Hf": 12.04, "N": 6.24, "O": 56.13, "Si": 6.02}, "method": "One cell of this glass, which learned potentials quenched from the melt and DFT then relaxed. One cell's values scatter about the glass's. Springs kept the hot anions from pairing. So fast a quench leaves more disorder than a real glass has, and the composition may really crystallise or unmix. VASP then calculated the cells in r²SCAN+rVV10 at one k-point, without spin. A cell counts as relaxed if no force is over 0.15 eV/Å. A learned potential proposes how the ions follow a strain or a field, and directions in which it slides are pinned. That can leave one cell's modulus a fifth too high. The moduli are Voigt's averages, an upper bound. Neighbours are counted within 1.32 times the cation's usual distance to its three nearest anions, and their means are over the cations. The mean bond length averages each kind of bond's median. The formation energy is from the elements' crystals and molecules, whose runs had their own cutoff and k-meshes, with no correction. The electrons' responses are plain r²SCAN's. The spectrum is of independent electrons on a finer mesh, with the empty bands raised by HSE06's shift. Tauc's line is fitted where α is 30,000 to 200,000 per cm, and no gap is given where it ends well below the cells' lowest transitions. The index is at 633 nm, from ε∞ in a finite field, with that spectrum's dispersion.", "check_against_measurements": {"summary": "Against measurements on dense films and bulk glasses of oxides and oxynitrides, this method's mean error, and its root-mean-square error in a change, were: density 1% low and 5% (45 cases); Young's modulus 18% low and 21% (29 cases); index 1% high and 3% (34 cases); dielectric constant κ 3% low and 37% (76 cases); Tauc gap 13% low and 23% (31 cases, and 1 with no value). Over amorphous materials of all sorts, they were 1% high and 2% for 50 bond lengths, and 1% high and 13% for 53 coordination numbers. No formation energy or thermal conductivity was compared.", "properties": {"density": {"bar": "met", "least_change_taken_as_resolved": "12%"}, "Young's modulus": {"bar": "missed, with an error in a change of 21% (23% among films), against a bar of 11% and 64% for predicting no change", "least_change_taken_as_resolved": "26%"}, "refractive index": {"bar": "missed, with an error in a change of 4.1% among films, against a bar of 3.5% and 19% for predicting no change", "least_change_taken_as_resolved": "7%"}, "dielectric constant κ": {"bar": "missed, with an error in a change of 37% (45% among films), against a bar of 15% and 90% for predicting no change", "least_change_taken_as_resolved": "57%"}, "Tauc gap": {"bar": "missed, with an error in a change of 23%, against a bar of 9% and 39% for predicting no change", "least_change_taken_as_resolved": "26%"}, "mean bond length": {"bar": "missed, with an error in a change of 2.7% among films, against a bar of 2% and 22% for predicting no change", "least_change_taken_as_resolved": "4%"}, "mean coordination number": {"bar": "missed, with an error in a change of 13% (15% among films), against a bar of 10% and 69% for predicting no change", "least_change_taken_as_resolved": "17%"}}}, "atoms_in_the_cell": {"Al": 20, "Hf": 12, "N": 6, "O": 57, "Si": 6}, "density_g_per_cm3": 5.668, "youngs_modulus_gpa": 129.962, "mean_coordination": 5.105, "mean_bond_length_angstrom": 1.925, "formation_energy_ev_per_atom": -3.139, "static_dielectric_constant": 12.96, "refractive_index": 1.889, "tauc_gap_ev": 4.909, "bulk_modulus_gpa": 113.05, "shear_modulus_gpa": 49.665, "electronic_dielectric_constant": 3.485, "hse06_gap_between_levels_at_gamma_ev": 5.051, "failures": [], "structure_from_the_learned_potential": {"cubic_cell_side_angstrom": 10.422, "positions_angstrom": {"Al": [[8.309, 0.074, 5.877], [9.685, 5.375, 10.348], [8.151, 10.306, 2.364], [7.042, 4.885, 2.392], [2.605, 9.81, 0.763], [1.338, 1.777, 10.259], [9.628, 1.907, 3.999], [0.732, 7.538, 6.802], [8.599, 5.925, 7.25], [5.386, 9.808, 7.541], [2.457, 9.891, 8.155], [0.5, 10.284, 2.365], [6.553, 7.455, 8.87], [1.101, 9.891, 5.314], [8.069, 2.937, 5.908], [1.668, 4.804, 8.067], [3.915, 3.669, 8.92], [6.057, 5.111, 6.591], [9.241, 2.804, 0.936], [8.778, 9.827, 9.713]], "Hf": [[0.5, 2.077, 7.508], [9.459, 7.735, 4.205], [6.77, 4.354, 9.641], [2.473, 7.376, 3.109], [1.257, 4.894, 5.222], [1.978, 4.82, 0.778], [4.213, 2.365, 1.463], [3.853, 7.109, 10.028], [6.164, 1.768, 3.836], [5.989, 10.073, 0.378], [4.192, 4.252, 4.091], [3.472, 1.518, 5.475]], "N": [[2.883, 6.565, 1.293], [2.325, 8.648, 9.68], [7.859, 4.097, 0.896], [6.899, 6.786, 7.171], [10.408, 4.296, 1.441], [4.399, 8.218, 3.403]], "O": [[8.481, 5.597, 9.007], [5.426, 5.449, 5.052], [9.37, 1.512, 2.222], [1.598, 9.056, 6.903], [5.778, 6.188, 9.803], [5.068, 8.509, 8.713], [2.854, 5.8, 4.333], [1.563, 0.834, 8.812], [7.029, 9.432, 6.709], [9.773, 6.547, 6.042], [2.667, 2.925, 0.01], [7.888, 0.424, 4.107], [7.78, 4.487, 6.548], [0.174, 6.851, 0.445], [1.814, 6.093, 6.855], [3.929, 1.833, 3.429], [0.527, 0.616, 3.962], [3.878, 0.252, 7.316], [10.305, 9.414, 10.352], [6.01, 1.166, 1.889], [1.053, 8.14, 4.621], [4.987, 8.393, 5.985], [10.333, 3.671, 4.062], [5.279, 0.196, 4.867], [2.53, 3.218, 7.856], [6.136, 6.375, 2.247], [7.718, 2.805, 8.76], [4.027, 0.423, 0.485], [9.635, 9.345, 5.634], [5.299, 4.242, 7.901], [8.808, 0.439, 8.228], [5.735, 3.652, 2.768], [7.962, 0.312, 0.565], [9.506, 9.15, 2.676], [9.474, 1.787, 5.919], [0.335, 3.994, 6.921], [1.529, 0.791, 1.221], [5.138, 2.791, 5.371], [8.506, 5.568, 3.216], [10.148, 2.286, 9.907], [4.944, 8.34, 0.869], [3.109, 5.3, 9.285], [7.17, 1.515, 6.579], [3.156, 3.985, 2.218], [7.501, 8.633, 9.697], [5.117, 3.276, 10.244], [1.813, 9.051, 2.155], [2.575, 3.405, 5.126], [1.548, 1.117, 6.206], [6.175, 0.533, 8.808], [6.786, 9.082, 2.182], [7.89, 2.885, 4.185], [2.929, 9.969, 4.818], [0.005, 7.596, 8.41], [0.46, 6.081, 3.504], [7.467, 7.834, 4.654], [0.67, 4.769, 9.464]], "Si": [[6.62, 7.97, 5.996], [0.614, 8.055, 9.85], [7.44, 1.366, 8.202], [5.657, 7.88, 2.322], [4.387, 9.266, 4.684], [9.937, 4.845, 2.948]]}}, "structure_relaxed_by_dft": {"cubic_cell_side_angstrom": 10.406, "positions_angstrom": {"Al": [[8.292, 0.067, 5.856], [9.682, 5.377, 10.315], [8.138, 10.29, 2.356], [7.022, 4.855, 2.407], [2.604, 9.792, 0.765], [1.336, 1.775, 10.242], [9.637, 1.912, 3.99], [0.732, 7.538, 6.768], [8.588, 5.898, 7.239], [5.378, 9.792, 7.524], [2.459, 9.883, 8.142], [0.491, 10.287, 2.353], [6.559, 7.439, 8.869], [1.098, 9.882, 5.315], [8.057, 2.933, 5.881], [1.667, 4.801, 8.046], [3.898, 3.644, 8.923], [6.034, 5.086, 6.582], [9.209, 2.781, 0.918], [8.773, 9.825, 9.698]], "Hf": [[0.489, 2.087, 7.512], [9.439, 7.715, 4.186], [6.749, 4.337, 9.645], [2.482, 7.388, 3.119], [1.246, 4.906, 5.207], [1.975, 4.814, 0.776], [4.193, 2.347, 1.469], [3.861, 7.091, 10.016], [6.149, 1.758, 3.834], [5.981, 10.054, 0.365], [4.172, 4.249, 4.087], [3.451, 1.524, 5.474]], "N": [[2.898, 6.552, 1.306], [2.321, 8.633, 9.666], [7.821, 4.052, 0.916], [6.884, 6.766, 7.163], [10.376, 4.285, 1.419], [4.413, 8.211, 3.401]], "O": [[8.465, 5.595, 9.0], [5.417, 5.457, 5.043], [9.38, 1.492, 2.216], [1.604, 9.049, 6.895], [5.774, 6.174, 9.789], [5.074, 8.503, 8.712], [2.842, 5.797, 4.324], [1.563, 0.832, 8.8], [7.019, 9.411, 6.693], [9.752, 6.525, 6.025], [2.663, 2.923, 0.002], [7.864, 0.418, 4.094], [7.758, 4.471, 6.536], [0.178, 6.848, 0.441], [1.821, 6.095, 6.844], [3.92, 1.823, 3.434], [0.537, 0.614, 3.96], [3.876, 0.265, 7.31], [10.295, 9.414, 10.353], [5.995, 1.155, 1.889], [1.051, 8.1, 4.652], [4.969, 8.379, 5.996], [10.327, 3.665, 4.041], [5.275, 0.197, 4.881], [2.513, 3.207, 7.847], [6.132, 6.35, 2.23], [7.706, 2.808, 8.74], [4.022, 0.413, 0.469], [9.625, 9.329, 5.625], [5.278, 4.228, 7.901], [8.802, 0.446, 8.208], [5.709, 3.635, 2.773], [7.952, 0.333, 0.56], [9.497, 9.135, 2.674], [9.463, 1.789, 5.902], [0.327, 4.003, 6.905], [1.548, 0.808, 1.231], [5.123, 2.797, 5.368], [8.487, 5.559, 3.217], [10.129, 2.279, 9.873], [4.943, 8.326, 0.87], [3.11, 5.29, 9.284], [7.158, 1.512, 6.553], [3.135, 3.964, 2.22], [7.496, 8.632, 9.685], [5.104, 3.26, 10.244], [1.802, 9.041, 2.153], [2.556, 3.402, 5.12], [1.538, 1.112, 6.207], [6.166, 0.537, 8.788], [6.794, 9.063, 2.161], [7.885, 2.884, 4.155], [2.918, 9.948, 4.805], [10.401, 7.608, 8.384], [0.457, 6.078, 3.476], [7.448, 7.823, 4.636], [0.675, 4.765, 9.44]], "Si": [[6.605, 7.944, 5.986], [0.617, 8.055, 9.827], [7.428, 1.37, 8.178], [5.667, 7.862, 2.317], [4.383, 9.254, 4.685], [9.917, 4.837, 2.927]]}}, "run_times": ["melt and quench on the learned potential PET-MAD-S 1.6 (with VASP's single points, to correct its pressure), 6 runs (96 to 101 atoms): 3,184 to 3,463 s each on 4 vCPUs (Intel Xeon).", "r²SCAN+rVV10 relaxation in VASP, 6 runs (96 to 101 atoms): 200 to 628 s each on 16 vCPUs (AMD EPYC, Intel Xeon).", "r²SCAN response to a field in VASP, 4 runs (98 to 101 atoms): 1,032 to 1,999 s each on 16 vCPUs (AMD EPYC, Intel Xeon).", "r²SCAN+rVV10 force constants in VASP, 4 runs (98 to 101 atoms): 421 to 683 s each on 16 vCPUs (AMD EPYC, Intel Xeon).", "r²SCAN+rVV10 elastic constants in VASP, 6 runs (96 to 101 atoms): 675 to 1,085 s each on 16 vCPUs (AMD EPYC, Intel Xeon).", "HSE06 levels in VASP, 4 runs (98 to 101 atoms): 110 to 187 s each on 16 vCPUs (AMD EPYC, Intel Xeon).", "r²SCAN optical spectrum in VASP, 4 runs (98 to 101 atoms): 332 to 630 s each on 16 vCPUs (AMD EPYC, Intel Xeon)."]}